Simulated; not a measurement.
{"material": "A free film of non-polar orthorhombic (Pbcn) ZrO2 with (010) faces, 8 layers of cations thick, at its crystal's own lattice, bare", "series": [], "method": "Plane-wave PAW DFT in VASP 6.6.1, with static nuclei and a 600 eV cutoff, on a neutral periodic film of Zr16O32 with 14 Å of vacuum and a dipole correction. It was cut from the crystal's r²SCAN+rVV10 structure (indexed on a cell of 5.029, 5.615 and 5.183 Å at 90.0°, 90.0° and 90.0°), with a face of 5.029 × 5.183 Å at 90.0°. Energies are on a 2×2 k-mesh that is shifted off Γ. Levels are on a 2×2 one with Γ, which can miss a band's edge, and so are HSE06's energies, as differences from r²SCAN+rVV10's. One-shot HSE06 is HSE06's energy and levels on r²SCAN+rVV10's orbitals, without self-consistency. There is no vibrational energy, substrate or electrode. The learned potential PET-MAD, with an electrostatic term of ours, relaxed 354 arrangements of a face on 2 cuts of the crystal, with the inside held, and then 10 whole films. It also relaxed 2 starts made from the forms that like films take at another thickness or strain, in a smaller cell or in a like compound. This film comes from such a start. With steps from PET-MAD, r²SCAN+rVV10 relaxed 5 structures, and this is the lowest that keeps the phase. The others ended -4.88, -4.90, -5.01 and -5.02 eV from it. No larger cell was searched, and no other phase unless this film or a like one fell into it. Every atom was free, with no symmetry. The other functionals' values are single points on that structure and on its crystal's. By our own marks, a film keeps its phase if at most a twentieth of its middle layers' bonds break, as few are new, and as vectors they lie within 0.35 Å of the crystal's on average. A bond that moves by over 1.2 Å counts as broken.", "known_errors": ["r²SCAN+rVV10's bare surface energies, as means over Wulff shapes, against 17 measured on oxides, nearly all by calorimetry on powders: 28% off on average (our mark is 25%), and 7 are too large in size; the changes between them are 79% off (mark 50%), and 37 of 49 go the right way. This missed our marks. The measurements disagree too: monoclinic ZrO2 has 3.45 J/m² by its heat of solution (Radha et al., 2009), and 1.93 by that of adsorbing water (Drazin and Castro, 2015).", "r²SCAN+rVV10's shifts of the outer atoms, against 18 from diffraction on TiO2, Al2O3, MgO and ZnO: 64% off on average (our mark is 40%), and 12 are too large in size; 16 of 18 have the right sign. This missed our marks.", "The crystals' ionisation energies in HSE06, one-shot or self-consistent, against 9 from photoemission on oxides and GaN: 7% off on average (our mark is 10%), and 3 are too large in size; the changes between them are 71% off (mark 50%), and 24 of 27 go the right way. This missed our marks.", "A search with twice the effort, from another seed, found a lower form, by over 0.02 J/m², in 0 of 40 bare films that keep their phase. The largest gain was 0.00 J/m², or 0% of their mean surface energy.", "The records give the forms so found, but a film with no such start may have missed as much.", "In PBEsol, Quantum ESPRESSO's energies for each area differ from VASP's by 1.1% on average, in 82 of our bare films.", "On average over the 319 of our bare ZrO2 films that had both, one-shot HSE06 differs from self-consistent HSE06 by 0.2% in the energy for each area, +0.05 eV (+0.6%) in the ionisation energy and +0.12 eV (+2.4%) in the gap."], "doubts": ["Some of these results are doubtful; see the notes after them."], "thickness_at_the_crystal's_density_nm": 2.25, "r²SCAN+rVV10_phase": "Of the 60 bonds that its middle has as cut, it has broken 0, and it has made 0 new. As vectors they lie 0.06 Å from the crystal's. The coordination there is 5.8. So it keeps its phase. It is only metastable, as another film that was found lies 5.02 eV a cell (314 meV per cation) lower in r²SCAN+rVV10, at the same lattice. Of the 60 bonds that that one's middle has as cut, it has broken 0, and it has made 10 new. As vectors they lie 0.40 Å from the crystal's. The coordination there is 6.5. So it has left its phase, as it was cut. Of the compound's crystals that we calculated, each turned and strained to fit, the nearest to its middle is polar orthorhombic (Pca2₁), with the atoms a root-mean-square 0.08 Å off, and the next is non-polar orthorhombic (Pbcn), at 0.32 Å.", "energies": {"about": "The film's energy over that of its crystal, for the area of its two faces, so it's their mean.", "excess_energy_J_per_m2": {"r²SCAN+rVV10": 2.831, "r²SCAN": 2.592, "PBEsol": 2.404, "LDA": 2.645, "one-shot HSE06": 2.427, "HSE06": 2.425, "spread_as_percent_of_the_main_value": 15}, "the_compound's_usual_phase": "monoclinic (P2₁/c)", "the_film's_energy_over_that_phase's_crystal_meV_per_cation": {"r²SCAN+rVV10": 718.1, "r²SCAN": 652.9, "PBEsol": 648.5, "LDA": 736.0, "one-shot HSE06": 602.1, "HSE06": 605.3}, "its_own_crystal's_part_of_that_meV_per_cation": {"r²SCAN+rVV10": 142.5, "r²SCAN": 125.9, "PBEsol": 159.5, "LDA": 198.1, "one-shot HSE06": 108.6, "HSE06": 112.1}}, "r²SCAN+rVV10_stress": {"about": "The film's stress beyond its crystal's, as the mean of its two faces. It's positive where a face would shrink, and x is along the cell's first axis.", "excess_stress_N_per_m": {"xx": 0.03, "yy": -5.81, "xy": 0.01}}, "levels_eV": {"the_top's_vacuum_over_the_bottom's": {"r²SCAN+rVV10": -0.01, "r²SCAN": -0.01, "PBEsol": -0.01, "LDA": -0.01, "HSE06": -0.01}, "about_the_edges": "Against the vacuum beside each face. The film's own edges are its last filled and first empty levels, wherever in the film they lie. The crystal's edges are those of the bulk, placed by the mean potential at the middle layers' cations, so they leave out surface states and confinement.", "the_film's_own_edges": {"r²SCAN+rVV10": {"top": {"ionisation_energy": 4.51, "electron_affinity": 1.32}, "bottom": {"ionisation_energy": 4.51, "electron_affinity": 1.33}, "gap": 3.19}, "one-shot HSE06": {"top": {"ionisation_energy": 5.31, "electron_affinity": 1.21}, "bottom": {"ionisation_energy": 5.31, "electron_affinity": 1.22}, "gap": 4.09}, "HSE06": {"top": {"ionisation_energy": 5.21, "electron_affinity": 1.24}, "bottom": {"ionisation_energy": 5.21, "electron_affinity": 1.25}, "gap": 3.97}}, "the_crystal's_edges": {"r²SCAN+rVV10": {"top": {"ionisation_energy": 5.16, "electron_affinity": 0.07}, "bottom": {"ionisation_energy": 5.16, "electron_affinity": 0.08}, "gap": 5.08}, "one-shot HSE06": {"top": {"ionisation_energy": 5.91, "electron_affinity": -0.43}, "bottom": {"ionisation_energy": 5.91, "electron_affinity": -0.42}, "gap": 6.34}, "HSE06": {"top": {"ionisation_energy": 5.8, "electron_affinity": -0.44}, "bottom": {"ionisation_energy": 5.81, "electron_affinity": -0.43}, "gap": 6.25}}}, "r²SCAN+rVV10_structure": {"about": "Coordinations are Hoppe's effective ones, with their weighted bond lengths. An anion's charge is Bader's, with its hydrogens'. A face's anions are those down to 1.2 Å under its outer layer of cations.", "space_group_within_0.05_A": "P2_12_12", "its_cut_leaves_two_like_faces": true, "the_crystal": {"coordination": 5.7, "bond_A": 2.096, "bader_charge_e": 2.69, "anions": ["8 O on 3 cations at 2.11 Å, -1.34 e"]}, "layers_of_cations_from_the_top": {"coordination": [5.0, 5.9, 5.8, 5.8, 5.8, 5.8, 5.9, 5.0], "bond_A": [2.049, 2.094, 2.096, 2.096, 2.096, 2.096, 2.095, 2.049], "bader_charge_e": [2.56, 2.69, 2.69, 2.69, 2.69, 2.69, 2.69, 2.56]}, "each_face's_anions_and_any_foreign_ones_inside": {"top": ["2 O on 2 cations at 2.01 Å, -1.27 e", "2 O on 3 cations at 2.05 Å, -1.29 e"], "bottom": ["2 O on 2 cations at 2.01 Å, -1.27 e", "2 O on 3 cations at 2.05 Å, -1.29 e"]}, "cell_A": [[5.029, 0.0, 0.0], [0.0, 5.183, 0.0], [0.0, 0.0, 35.4]], "fractional_positions": {"Zr": "0.9994 0.7504 0.8028; 0.0004 0.2502 0.7561; 0.4999 0.7501 0.7281; 0.5001 0.2501 0.6708; 0.0001 0.7503 0.6501; 0.9997 0.2503 0.5894; 0.4998 0.7506 0.5708; 0.5000 0.2506 0.5091; 0.0000 0.7509 0.4910; 0.9995 0.2511 0.4293; 0.4996 0.7513 0.4107; 0.4995 0.2513 0.3500; 0.9994 0.7512 0.3293; 0.9994 0.2512 0.2719; 0.4994 0.7511 0.2439; 0.4993 0.2511 0.1972", "O": "0.7984 0.4277 0.8000; 0.2025 0.0719 0.7999; 0.7669 0.9172 0.7650; 0.2326 0.5835 0.7650; 0.7265 0.4235 0.7175; 0.2733 0.0767 0.7174; 0.7250 0.9256 0.6840; 0.2750 0.5747 0.6840; 0.7718 0.4290 0.6361; 0.2281 0.0717 0.6361; 0.7745 0.9296 0.6042; 0.2249 0.5712 0.6042; 0.7271 0.4313 0.5557; 0.2724 0.0699 0.5557; 0.7266 0.9317 0.5245; 0.2733 0.5698 0.5244; 0.7731 0.4320 0.4757; 0.2262 0.0702 0.4757; 0.7720 0.9319 0.4445; 0.2269 0.5706 0.4444; 0.2745 0.0723 0.3960; 0.7247 0.4303 0.3960; 0.7277 0.9298 0.3640; 0.2716 0.5729 0.3640; 0.2244 0.0760 0.3161; 0.7744 0.4266 0.3161; 0.7727 0.9246 0.2826; 0.2259 0.5779 0.2825; 0.7321 0.4179 0.2351; 0.2666 0.0844 0.2351; 0.7015 0.9291 0.2001; 0.2974 0.5733 0.2000"}}, "notes_on_the_results": {"doubts": ["ZrO2's free Pbcn crystal isn't quite a minimum in r²SCAN+rVV10. ", "Any faces with which it leaves its phase are passed over, so its faces needn't be those that it has at other thicknesses.", "Like films are cut between two layers of cations, but on that cut this one leaves its phase. It keeps it only when cut through a rumpled layer, as here, which costs over 1 J/m² more. So its energy and stress don't stand for this face, and each of its layers joins halves of two.", "No barrier towards the lower film was calculated, so this one may only rest on a shoulder on the way there."]}, "run_times": ["a crystal's r²SCAN+rVV10 relaxation in VASP, with steps from PET-MAD, 10 runs (12 to 24 atoms): 274 to 1,537 s each on 16 vCPUs (AMD EPYC, Intel Xeon).", "a search of the faces with the learned potential PET-MAD, 2 runs (48 atoms): 237 to 292 s each on 16 vCPUs (AMD EPYC).", "a film's r²SCAN+rVV10 relaxation in VASP, with steps from PET-MAD, 10 runs (48 atoms): 363 to 2,253 s each on 16 vCPUs (AMD EPYC, Intel Xeon).", "relaxations with the learned potential PET-MAD (48 atoms): 49 s on 8 vCPUs (AMD EPYC).", "a film's single points in VASP, in r²SCAN+rVV10, r²SCAN, PBEsol and the LDA, with Bader's charges by critic2 (48 atoms): 1,527 s on 16 vCPUs (AMD EPYC).", "a film's one-shot HSE06 single point in VASP, after one in r²SCAN+rVV10 (48 atoms): 853 s on 16 vCPUs (AMD EPYC).", "a film's HSE06 single point in VASP, after one in r²SCAN+rVV10 (48 atoms): 10,407 s on 32 vCPUs (AMD EPYC).", "a crystal's single points in VASP, in r²SCAN+rVV10, r²SCAN, PBEsol and the LDA, with Bader's charges by critic2 (12 atoms): 255 s on 8 vCPUs (AMD EPYC).", "a crystal's one-shot HSE06 single point in VASP, after one in r²SCAN+rVV10, 3 runs (12 atoms): 153 to 199 s each on 8 vCPUs (AMD EPYC).", "a crystal's HSE06 single point in VASP, after one in r²SCAN+rVV10 (12 atoms): 517 s on 16 vCPUs (Intel Xeon).", "a crystal's single points in VASP, in r²SCAN+rVV10, r²SCAN, PBEsol and the LDA, with Bader's charges by critic2, 2 runs (12 atoms): 179 to 256 s each on 16 vCPUs (AMD EPYC).", "a crystal's HSE06 single point in VASP, after one in r²SCAN+rVV10, 2 runs (12 atoms): 838 to 1,148 s each on 32 vCPUs (AMD EPYC).", "a crystal's r²SCAN+rVV10 relaxation in VASP, with steps from PET-MAD, 2 runs (12 atoms): 330 to 446 s each on 8 vCPUs (Intel Xeon)."]}